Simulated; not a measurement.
{"material": "amorphous SiO₂/largely crystalline HfO₂ with an oxide layer of 75% Nb and 25% Ca", "family": "dipole layers between amorphous silica and largely crystalline hafnia", "design": {"dopant": "Ca", "codopant": "Nb", "share": 75}, "added_cations_1e14_per_cm2": {"Ca": 1.81, "Nb": 5.44}, "method": "Learned potentials made this structure. NEP89 quenched the two films, and PET-MAD relaxed them, and then, with every mass set to 25 u, melted the middle of the stack at 5000 K, held it at 3200 K for 4.5 ps, cooled it to 1400 K in 9 ps and then to 100 K, and relaxed it. r²SCAN at 500 eV (PAW, Γ point, dipole correction) then relaxed it for up to 12 steps, towards 0.12 eV/Å. Atoms tagged 0 stayed where the potentials put them, and those tagged 2 moved as one body. The undoped stacks' and crystalline oxides' values were calculated beforehand in the DFT code, with the same PAW files. A threshold shift is the vacuum step of a blank, which is the same stack with a layer of HfO₂, less this stack's.", "check_against_measurements": "This method missed its check: for six elements, differences between mean shifts were 0.32 V off, where 0.25 was allowed and predicting no change gives 0.44. That supports a large change's direction, and not its size. The other quantities are unchecked. No measured shift was compared for Ca. No measured shift was compared for Nb.", "limits": "There is no silicon channel, gate metal or fixed charge, and the layer was put at the interface by hand. The potentials have no explicit long-range electrostatics. PET-MAD's energies favour large dipoles more than r²SCAN's do, so it probably exaggerates differences between layers. The slab's free faces can set its gap. The melt's height is fixed by an assumed volume for each oxide, which the added thickness mostly repeats.", "note": "This is one small glass. Its step scatters from glass to glass by 0.6 to 1.2 V, depending on the layer, so only the mean of many is a prediction. A state's shares are as the DFT code divides it among the atoms, and another division would give other shares.", "zero_of_the_shifts": "The blank only adds HfO₂ to HfO₂, which should shift nothing, yet its vacuum step lies 0.26 ± 0.05 V from that of the stack with no layer, for an unknown cause. So the zero of these shifts is unsure by about that much, and those from the blank were mostly more negative than the measured ones.", "threshold_shift_of_all_cells_V": {"mean": -0.289, "standard_error": 0.073, "cells": 126, "mean_from_the_stack_with_no_layer": -0.029}, "r2SCAN": {"vacuum_step_hafnia_less_silica_eV": -0.851, "slab_gap_eV": 3.214, "highest_filled_state_shares": {"O": 0.94, "Si": 0.0, "Hf": 0.05, "Nb": 0.0, "Ca": 0.0}, "lowest_empty_state_shares": {"O": 0.29, "Si": 0.0, "Hf": 0.04, "Nb": 0.67, "Ca": 0.0}, "threshold_shift_V": -0.156, "largest_force_left_eV_per_angstrom": 0.117, "dopants": {"Ca": {"effective_coordination_number": 4.96, "oxygen_bond_angstrom": 2.342, "share_of_its_oxygens_on_Si": 0.3, "share_of_its_oxygens_on_Hf": 0.6}, "Nb": {"effective_coordination_number": 4.96, "oxygen_bond_angstrom": 1.95, "share_of_its_oxygens_on_Si": 0.19, "share_of_its_oxygens_on_Hf": 0.7}}, "Si_O_Si_bridges": 45, "oxygens_on_one_Si": 6, "O_O_bonds": 0}, "structure_from_the_learned_potentials": {"cell_angstrom": [10.5, 10.5, 29.0], "elements": "O Si O Si O O O O O O Si O Si O O O O Si O Si O O O Si O O Si O O O O Si Si Si O O Si O Si O O O O O O O Si Si Si O Si O Si Si O Si O O O O Si O Si Si O O O O O O Si O O Hf O O Hf Hf Hf Hf O Hf O O Hf O Hf Hf Hf Hf O Hf O O O Hf O O Hf Hf O O O O O O O O O O O Hf Hf O O O O O Hf O Hf Hf O Hf Hf O O O Hf O O O O O O O Hf O O O O O O O Nb Nb O O O O O O Nb Ca O O O O O Nb O O O Ca O O Nb O Nb", "tags": "0111001110100100101001000110011000001110001100011101000001111011111110112112122221121222211112211221122221221212112122212112111222211211111212111111111111111111111111111", "positions_angstrom": [[3.092, 1.121, 7.37], [0.819, 9.22, 10.155], [5.159, 6.069, 9.808], [6.482, 9.485, 10.827], [2.183, 6.984, 5.579], [3.866, 6.94, 7.62], [1.846, 2.14, 9.423], [10.098, 8.416, 9.381], [3.958, 2.677, 10.982], [9.058, 6.115, 8.288], [4.41, 1.211, 11.691], [5.565, 9.463, 7.212], [1.804, 0.98, 8.336], [2.212, 8.666, 16.239], [3.583, 2.873, 5.556], [0.832, 9.074, 6.218], [8.861, 1.402, 10.048], [8.568, 6.41, 6.778], [1.77, 10.053, 9.16], [7.041, 9.083, 7.774], [3.903, 4.361, 7.853], [1.735, 8.042, 10.861], [1.005, 6.893, 7.891], [4.42, 4.039, 6.339], [9.868, 6.897, 5.889], [5.985, 8.092, 11.463], [7.671, 4.251, 11.905], [9.535, 0.22, 5.21], [8.294, 2.97, 7.839], [2.784, 0.779, 11.672], [5.317, 0.134, 10.836], [8.001, 0.454, 5.742], [0.483, 0.132, 5.944], [3.167, 1.306, 5.765], [6.786, 10.088, 5.004], [8.024, 4.979, 6.155], [3.532, 7.007, 13.791], [6.719, 5.59, 11.904], [0.147, 4.318, 11.203], [7.524, 7.674, 7.02], [7.779, 2.079, 5.564], [0.487, 0.898, 7.391], [6.977, 9.046, 9.35], [0.387, 4.82, 16.638], [7.997, 10.326, 7.271], [5.934, 3.531, 6.546], [3.774, 6.914, 5.975], [8.678, 2.922, 9.449], [2.354, 2.215, 10.959], [2.107, 7.751, 13.636], [7.532, 3.424, 6.488], [4.176, 6.574, 12.331], [3.947, 5.738, 8.726], [5.308, 9.598, 5.615], [4.627, 8.132, 5.264], [0.841, 7.464, 6.367], [4.285, 0.281, 5.198], [7.538, 3.619, 10.389], [7.806, 10.032, 11.584], [0.006, 10.144, 11.186], [9.111, 0.475, 11.368], [4.343, 5.45, 5.511], [10.282, 6.88, 8.933], [5.518, 6.539, 11.353], [10.074, 3.698, 9.77], [1.359, 5.386, 12.058], [1.154, 3.041, 11.683], [2.699, 5.746, 9.781], [9.308, 4.566, 12.108], [1.712, 0.873, 5.133], [1.738, 6.429, 10.87], [7.232, 3.258, 13.087], [3.774, 3.135, 21.989], [7.729, 10.019, 16.315], [5.849, 5.655, 16.75], [8.975, 8.382, 23.944], [1.582, 4.604, 18.502], [10.271, 3.13, 23.572], [2.36, 8.383, 22.471], [5.023, 3.131, 23.573], [6.495, 10.131, 22.181], [6.631, 10.189, 19.418], [0.164, 3.088, 18.314], [9.024, 6.63, 21.986], [9.524, 9.927, 19.947], [8.974, 1.384, 23.943], [10.271, 6.63, 23.571], [10.273, 10.13, 23.572], [7.608, 1.381, 22.468], [0.722, 8.617, 14.906], [2.555, 8.395, 20.165], [4.051, 2.91, 19.84], [5.098, 1.052, 19.813], [9.023, 10.13, 21.986], [3.726, 8.384, 23.947], [6.9, 4.908, 18.406], [2.693, 2.805, 18.358], [3.725, 4.888, 23.948], [2.359, 4.884, 22.472], [4.193, 6.946, 19.886], [1.178, 0.08, 14.245], [0.916, 4.881, 23.994], [3.725, 1.384, 23.946], [8.975, 4.883, 23.944], [1.246, 6.633, 22.183], [5.609, 2.855, 15.546], [9.025, 3.131, 21.985], [6.168, 8.38, 23.992], [6.047, 9.858, 17.54], [6.497, 3.13, 22.183], [10.436, 1.305, 19.96], [5.023, 10.13, 23.573], [1.269, 1.291, 18.367], [7.777, 8.756, 20.337], [6.167, 1.381, 23.994], [1.125, 6.593, 18.677], [1.246, 3.131, 22.184], [1.246, 10.133, 22.183], [7.61, 4.881, 22.468], [7.843, 1.303, 20.344], [2.358, 1.382, 22.472], [9.65, 6.391, 19.961], [10.355, 3.062, 14.676], [7.608, 8.382, 22.468], [3.618, 10.158, 19.881], [3.046, 4.902, 20.087], [5.132, 8.806, 19.97], [3.774, 10.132, 21.988], [5.022, 6.63, 23.572], [6.495, 6.631, 22.181], [3.775, 6.634, 21.988], [8.012, 4.789, 20.292], [0.139, 4.669, 20.121], [0.917, 8.381, 23.996], [5.585, 3.579, 18.929], [2.533, 1.332, 20.378], [9.194, 2.973, 19.873], [9.453, 9.824, 15.079], [4.487, 7.728, 14.928], [0.917, 1.38, 23.996], [8.269, 3.283, 18.036], [6.167, 4.88, 23.994], [10.498, 7.948, 16.854], [0.589, 9.844, 18.524], [4.185, 6.25, 16.403], [6.512, 1.96, 14.404], [0.245, 1.464, 16.553], [8.456, 4.849, 15.93], [8.297, 1.645, 15.539], [5.875, 6.228, 19.45], [6.293, 0.083, 15.024], [8.426, 10.27, 18.24], [9.051, 6.645, 16.245], [4.33, 9.792, 16.124], [3.26, 5.636, 14.674], [9.336, 1.224, 12.787], [2.911, 10.388, 18.021], [10.367, 8.186, 20.268], [8.682, 6.302, 18.196], [9.662, 3.327, 16.554], [0.213, 6.032, 10.24], [3.67, 7.48, 17.902], [3.082, 5.051, 17.182], [1.013, 5.031, 14.339], [7.781, 7.944, 16.036], [5.092, 1.448, 13.103], [10.175, 1.102, 14.529], [10.128, 6.866, 14.626], [1.593, 8.323, 18.036]]}, "structure_after_r2SCAN": {"cell_angstrom": [10.5, 10.5, 29.0], "elements": "O Si O Si O O O O O O Si O Si O O O O Si O Si O O O Si O O Si O O O O Si Si Si O O Si O Si O O O O O O O Si Si Si O Si O Si Si O Si O O O O Si O Si Si O O O O O O Si O O Hf O O Hf Hf Hf Hf O Hf O O Hf O Hf Hf Hf Hf O Hf O O O Hf O O Hf Hf O O O O O O O O O O O Hf Hf O O O O O Hf O Hf Hf O Hf Hf O O O Hf O O O O O O O Hf O O O O O O O Nb Nb O O O O O O Nb Ca O O O O O Nb O O O Ca O O Nb O Nb", "tags": "0111001110100100101001000110011000001110001100011101000001111011111110112112122221121222211112211221122221221212112122212112111222211211111212111111111111111111111111111", "positions_angstrom": [[3.092, 1.121, 7.37], [0.823, 9.211, 10.115], [5.21, 6.064, 9.734], [6.5, 9.49, 10.812], [2.183, 6.984, 5.579], [3.866, 6.94, 7.62], [1.848, 2.138, 9.416], [10.091, 8.42, 9.347], [3.984, 2.669, 10.944], [9.058, 6.115, 8.288], [4.429, 1.206, 11.662], [5.565, 9.463, 7.212], [1.804, 0.98, 8.336], [2.309, 8.602, 16.048], [3.583, 2.873, 5.556], [0.832, 9.074, 6.218], [8.893, 1.37, 9.976], [8.568, 6.41, 6.778], [1.784, 10.045, 9.132], [7.041, 9.083, 7.774], [3.903, 4.361, 7.853], [1.742, 8.036, 10.803], [1.005, 6.893, 7.891], [4.42, 4.039, 6.339], [9.868, 6.897, 5.889], [6.024, 8.085, 11.433], [7.693, 4.239, 11.878], [9.535, 0.22, 5.21], [8.294, 2.97, 7.839], [2.803, 0.78, 11.652], [5.326, 0.124, 10.801], [8.001, 0.454, 5.742], [0.483, 0.132, 5.944], [3.167, 1.306, 5.765], [6.786, 10.088, 5.004], [8.024, 4.979, 6.155], [3.608, 6.985, 13.645], [6.768, 5.593, 11.834], [0.16, 4.312, 11.187], [7.524, 7.674, 7.02], [7.779, 2.079, 5.564], [0.487, 0.898, 7.391], [6.999, 9.042, 9.343], [0.407, 4.797, 16.492], [7.997, 10.326, 7.271], [5.934, 3.531, 6.546], [3.774, 6.914, 5.975], [8.699, 2.904, 9.434], [2.38, 2.218, 10.943], [2.193, 7.727, 13.467], [7.532, 3.424, 6.488], [4.204, 6.539, 12.18], [3.947, 5.738, 8.726], [5.308, 9.598, 5.615], [4.627, 8.132, 5.264], [0.841, 7.464, 6.367], [4.285, 0.281, 5.198], [7.553, 3.573, 10.382], [7.821, 10.046, 11.56], [0.016, 10.128, 11.152], [9.13, 0.474, 11.315], [4.343, 5.45, 5.511], [10.28, 6.879, 8.929], [5.575, 6.533, 11.27], [10.087, 3.687, 9.757], [1.373, 5.375, 12.027], [1.181, 3.043, 11.664], [2.716, 5.737, 9.778], [9.316, 4.553, 12.082], [1.712, 0.873, 5.133], [1.745, 6.426, 10.853], [7.217, 3.279, 13.066], [3.879, 3.072, 21.783], [7.826, 9.902, 16.134], [5.934, 5.579, 16.54], [9.079, 8.318, 23.737], [1.672, 4.551, 18.316], [10.376, 3.067, 23.366], [2.465, 8.32, 22.265], [5.128, 3.068, 23.367], [6.6, 10.068, 21.975], [6.716, 10.116, 19.206], [0.25, 3.023, 18.124], [9.128, 6.567, 21.78], [9.619, 9.865, 19.747], [9.079, 1.32, 23.737], [10.376, 6.567, 23.365], [10.377, 10.066, 23.366], [7.713, 1.318, 22.262], [0.801, 8.554, 14.746], [2.65, 8.343, 19.975], [4.151, 2.848, 19.637], [5.192, 0.989, 19.588], [9.128, 10.066, 21.78], [3.83, 8.32, 23.741], [6.986, 4.855, 18.201], [2.783, 2.758, 18.163], [3.83, 4.824, 23.742], [2.464, 4.821, 22.266], [4.282, 6.882, 19.693], [1.277, 0.033, 14.097], [1.02, 4.818, 23.788], [3.83, 1.321, 23.74], [9.08, 4.819, 23.738], [1.351, 6.57, 21.977], [5.657, 2.685, 15.557], [9.13, 3.068, 21.779], [6.273, 8.317, 23.786], [6.126, 9.775, 17.332], [6.601, 3.067, 21.977], [10.529, 1.248, 19.776], [5.127, 10.067, 23.367], [1.371, 1.232, 18.202], [7.88, 8.695, 20.132], [6.272, 1.317, 23.788], [1.239, 6.534, 18.514], [1.351, 3.068, 21.978], [1.351, 10.07, 21.977], [7.714, 4.818, 22.262], [7.943, 1.235, 20.14], [2.463, 1.319, 22.266], [9.752, 6.332, 19.767], [10.467, 3.007, 14.546], [7.713, 8.318, 22.262], [3.715, 10.094, 19.679], [3.152, 4.845, 19.883], [5.224, 8.739, 19.773], [3.879, 10.069, 21.782], [5.127, 6.567, 23.366], [6.6, 6.567, 21.975], [3.88, 6.57, 21.782], [8.1, 4.73, 20.089], [0.236, 4.606, 19.934], [1.022, 8.318, 23.79], [5.682, 3.532, 18.748], [2.623, 1.263, 20.165], [9.279, 2.907, 19.686], [9.549, 9.765, 14.903], [4.579, 7.696, 14.762], [1.022, 1.317, 23.79], [8.341, 3.202, 17.859], [6.272, 4.816, 23.788], [10.591, 7.871, 16.684], [0.678, 9.795, 18.321], [4.276, 6.213, 16.235], [6.582, 1.91, 14.345], [0.324, 1.389, 16.393], [8.511, 4.747, 15.75], [8.397, 1.608, 15.424], [5.961, 6.184, 19.222], [6.43, -0.003, 14.823], [8.517, 10.191, 18.038], [9.154, 6.534, 16.052], [4.408, 9.808, 15.908], [3.366, 5.603, 14.497], [9.367, 1.268, 12.697], [3.006, 10.327, 17.821], [10.47, 8.13, 20.058], [8.784, 6.225, 18.001], [9.713, 3.25, 16.405], [0.22, 6.027, 10.224], [3.751, 7.425, 17.721], [3.126, 5.007, 16.947], [1.174, 4.924, 14.282], [7.895, 7.846, 15.844], [5.103, 1.426, 13.075], [10.283, 1.049, 14.403], [10.247, 6.782, 14.464], [1.682, 8.265, 17.85]]}, "run_times": ["melt and quench of 2 cells with the learned potential PET-MAD, 64 runs (169 atoms): 3,051 to 6,367 s each on 4 vCPUs (AMD EPYC).", "r²SCAN relaxation, 128 runs (169 atoms): 98 to 828 s each on 16 vCPUs (AMD EPYC, Intel Xeon).", "HSE06 single point, 3 runs (169 atoms): 492 to 898 s each on 16 vCPUs (AMD EPYC, Intel Xeon)."]}